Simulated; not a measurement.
{"formula": "Hf2TiS6", "space_group": "C2/m", "property": "point defect", "of": {"defect": "Cl on S's site", "site": ["S", "4i", 0.3689, 0, 0.9778]}, "method": {"name": "HSE06 supercell at one k-point, with the atoms held where r²SCAN+rVV10 left them after a search in PBEsol, and corrected for its size", "program": "VASP 6.6.1, with our DFT code for the band gap and the permittivities, and pydefect 0.10.1 for the correction"}, "notes": ["Only the nearest neighbours are listed, so longer bonds may be left out."], "caution": "Some of these results are doubtful; see the notes after them.", "structure": {"cell": {"a": 13.21, "b": 3.564, "c": 8.495, "beta": 105.65}, "sites": [["Hf", "4i", 0.3342, 0, 0.6719], ["Ti", "2a", 0, 0, 0], ["S", "4i", 0.0262, 0, 0.2949], ["S", "4i", 0.306, 0, 0.3623], ["S", "4i", 0.3689, 0, 0.9778]], "relaxed_in": "r²SCAN+rVV10", "starting_structure": "a calculated one from the Alexandria database"}, "values": {"host_band_gap_eV": 1.31, "stable_charges": [1, 0], "further_charges_may_be_stable": true, "transition_levels": [{"charges": "+1/0", "above_valence_band_eV": 0.93, "below_conduction_band_eV": 0.37}]}, "ground_state": {"method": "r²SCAN+rVV10", "program": "our DFT code", "energy_above_hull_meV_per_atom": 14, "magnetic_order": "none"}, "notes_on_the_results": {"notes": ["Charges from +1 to −1 were calculated, in a supercell of 54 atoms whose images lie 10.7 Å apart. There, at one mean-value k-point, away from Γ, VASP relaxed twelve defect structures with PBEsol, and then, with r²SCAN+rVV10, the best at each charge that the defect held. A relaxation stops, often at its first step in the second functional, once it is predicted to gain under 4 meV more in the first or 8 meV in the second, and that gain is counted. One that runs out of steps may have up to 50 meV left. The size correction (after Kumagai and Oba) uses a static permittivity of 6 to over 200 by axis. Of three sites it is on the one that is lowest at a charge of +1, by 0.13 and 0.15 eV in PBEsol. Its other charges were started only there, and on another site its levels may differ.", "VASP then ran HSE06 on two of the defect's structures and on the perfect cell, with the atoms held. Those are the states that were stable in r²SCAN or might become so, and the hybrid hasn't tested any other charge. The valence-band top is the perfect cell's highest level, moved by r²SCAN's step from its k-point to the true top, and the gap of 1.3 eV is HSE06's by our DFT code. These values leave out spin–orbit coupling, which hardly changes the ground state's gap.", "As the Fermi level rises through the gap, the defect's charge goes from +1 to 0. (+1/0) lies 0.93 eV above the valence-band top and 0.37 eV below the conduction-band bottom. No negative state was found to be stable in the gap (but no starting structure put a second electron into the first one's distortion).", "Counting from the valence-band top, the study from r²SCAN+rVV10's energies, in the same gap, has (+1/0) at 1.04 eV. That study's energy at a charge of 0 isn't plain r²SCAN's, whose self-interaction tends to spread a carrier. The trapped electron's energy is taken from its orbital, as calculated in the same structure without that carrier.", "At a charge of +1, it has 1 Hf at 2.54 Å and 2 Ti at 2.68 to 2.74 Å, where S had 2 Ti at 2.46 Å and 1 Hf at 2.51 Å. At a charge of 0, with one unpaired electron and 75% of the atoms' spin on two Ti, it has 1 Hf at 2.52 Å and 2 Ti at 2.71 to 2.81 Å, where S had 2 Ti at 2.46 Å and 1 Hf at 2.51 Å.", "At a charge of −1 the extra electrons spread widely from each of the search's usual starting structures that settled in PBEsol, whose conduction band lies too low. A DX centre isn't ruled out.", "The remaining notes are on the crystal's structure and ground state.", "At its size, the gap in r²SCAN+rVV10 is typically 20 to 40% too narrow, by our tests, and can be under half the real one."], "on_the_method": {"known_error": "Twenty donors' levels were 0.13 eV from measured ones on average, but the eight deeper than 0.1 eV were 0.3 off and the worst 1.2."}}, "run_times": {"this_property": ["Our DFT code, r²SCAN single point, 2 runs (9 atoms): 7 s (60 k-points) and 16 s (225 k-points) on 4 vCPUs (AMD EPYC).", "Our DFT code, r²SCAN single point with band energies (9 atoms, 120 k-points, bands at 206 k-points): 10 s on 16 vCPUs (AMD EPYC).", "Our DFT code, r²SCAN single point with band energies (9 atoms, 120 k-points, bands at 52 k-points): 15 s on 4 vCPUs (AMD EPYC).", "Our DFT code, HSE06 single point with band energies (9 atoms, 96 k-points, bands at 8 k-points): 60 min on 16 vCPUs (AMD EPYC).", "Our DFT code, r²SCAN single point with band energies (9 atoms, 135 k-points, bands at 4 k-points): 9 s on 4 vCPUs (AMD EPYC).", "Our DFT code, r²SCAN DFPT Γ-point phonons, permittivity and Born charges with their ground state (9 atoms, 225 k-points, further k-points of its own for the field's response): 67 s on 16 vCPUs (AMD EPYC).", "Our DFT code, r²SCAN DFPT Γ-point phonons with their ground state (9 atoms, 960 k-points): 1.7 min on 16 vCPUs (AMD EPYC).", "pydefect, finite-size charge corrections, 16 runs: 2 to 3 s each on 4 vCPUs (Intel Xeon), summing to 36 s.", "Its runs, timed or not, include those on the perfect crystal, and the semilocal search for the defect's structures."]}}